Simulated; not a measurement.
{"formula": "CrPuO3", "space_group": "Pnma", "property": "Bader charges", "method": {"name": "r²SCAN+U (U = 1 eV on Cr and 1 eV on Pu), with Bader's analysis of the density", "program": "our DFT code", "known_error": "In our tests on over 100 crystals, our DFT code's and VASP's mean charges of an element differed by 0.01 e in the median, and by about 0.3 e at most, in perchlorates, where our DFT code's match a calculation with all the electrons."}, "notes": ["A Bader charge is not an oxidation state: in a salt it's usually smaller, and in an alloy it also counts how the atoms share the space.", "Our own script averages the atoms' charges, and gives any maximum of the density on a bond between two like atoms of a non-metal or metalloid to those atoms.", "The values leave out spin–orbit coupling.", "The remaining notes are on the crystal's structure and ground state.", "In our tests on oxides, the gap in r²SCAN with a U missed measured ones by 0.5 eV on average, and was about as often too wide as too narrow.", "With spin–orbit coupling a gap in r²SCAN+U is usually too narrow, so it needn't be nearer the real one than the gap without.", "r²SCAN+U can choose the wrong magnetic order, or give one to a crystal that really has none."], "caution": "The crystal's structure or ground state is in some doubt; see the notes after the results.", "structure": {"cell": {"a": 5.473, "b": 7.703, "c": 5.454}, "sites": [["Cr", "4a", 0, 0, 0], ["Pu", "4c", 0.0335, 0.25, 0.4963], ["O", "4c", 0.4852, 0.25, 0.572], ["O", "8d", 0.2035, 0.5358, 0.7034]], "relaxed_in": "r²SCAN+U (U = 1 eV on Cr and 1 eV on Pu)", "starting_structure": "a calculated one from the Open Quantum Materials Database"}, "values": {"mean_charges_e": {"Cr": 1.85, "Pu": 2.12, "O": -1.32}, "mean_basin_volumes_Å3": {"Cr": 7.3, "Pu": 16.9, "O": 11.1}}, "ground_state": {"method": "r²SCAN+U", "program": "our DFT code", "energy_above_hull_meV_per_atom": 0, "magnetic_order": "antiferromagnetic"}, "notes_on_the_results": {"notes": ["The remaining notes are on the crystal's structure and ground state.", "The lowest calculated mixture of competing phases rests on the fitted energy of Cr, with which that metal's compounds are usually off by 0.1 eV for each of its atoms, and seldom by over 0.3. Alloys and other metal-rich compounds of Cr are left out in r²SCAN+U, and one of them might lower the mixture.", "The ground state's moments on plutonium are the spins alone, without the orbital moments that spin–orbit coupling brings. The real moments on plutonium, and their order, may be quite different, or they may vanish.", "In rougher runs, whose k-points may differ, another magnetic order has nearly the lowest one's energy, and a gap in r²SCAN+U that is about 0.3 eV narrower.", "In its magnetic order, a distortion shifts atoms by up to 0.01 Å, which is averaged out in the structure that is given."]}, "run_times": {"this_property": ["Our DFT code, r²SCAN+U single point with Bader charges (20 atoms, 200 k-points, spin-polarised): 1.7 min on 16 vCPUs (AMD EPYC)."]}}